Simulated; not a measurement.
{"formula": "LaAg6Sn6", "space_group": "Immm", "property": "orbital make-up of the electronic states", "method": {"name": "r²SCAN, with Löwdin's projections of the states", "program": "our DFT code", "known_error": "In our tests on 61 crystals, our DFT code and VASP agreed within 0.05 eV on a centre and 1 point on a share nine times in ten, but another choice of orbitals often changes a share by 10 to 60% of itself, and typically moves a centre by 0.1 eV, or by 0.3 for an early metal's d and 0.7 for a metal's p."}, "notes": ["Our DFT code projects the states on free atoms' orbitals, made orthogonal by Löwdin's method, and our own script averages over energy, so counts and shares are approximate.", "A shell's centre is the mean energy of the middle 80% of its filled states, over all its element's atoms, and its marks are the means around their 10% and 90% points. Its count includes its share of the bonds, so a formally empty shell has one too.", "Energies are from the Fermi level, and states are counted down to −12 eV, or −17 for La 5d, Sn 5s and Sn 5p. A shell may have gaps between its marks, so its centre is a mean and needn't be a level. Weight in a distant band can pull a mark far out, and the centre too.", "Densities of states are of both spins, and are converged to about 5%, except beside narrow peaks and in dips. Those at the Fermi level are averaged over about 0.1 eV, so beside a steep edge they take in its tail.", "The rest of the states lies in shells that aren't named, such as most elements' outer s, or in no orbital, as between the atoms. Most metals' empty p shells aren't projected on, so their neighbours' counts and shares take in part of that weight.", "The d shell of La is wide enough to take in part of the neighbours' states, so its weight in the filled states and at the Fermi level can be too high.", "The f shell of La is empty in the free atom, so its count is mixed in from other states, and its weight in the filled states and at the Fermi level depends much on the projection.", "These states are calculated without spin–orbit coupling, which would split Sn 5p.", "The remaining notes are on the crystal's structure and ground state.", "r²SCAN puts grey tin, the reference for Sn, about 0.1 eV per atom too far below white tin, the metal (against the real difference in Mehl et al., arXiv:2010.07168). So a metal's formation energy can be about 0.1 eV too high for each Sn atom, as our fit to measured intermetallics also finds, with a wide scatter. That changes its energy above the hull only where elemental Sn is a competing phase."], "values": {"filled_shells": {"La 5d": {"electrons_per_atom": 2.4, "centre_eV": -2.62, "lower_mark_eV": -7.4, "upper_mark_eV": -0.4}, "La 4f": {"electrons_per_atom": 0.2, "centre_eV": -1.34, "lower_mark_eV": -5.0, "upper_mark_eV": -0.1}, "Ag 4d": {"electrons_per_atom": 9.8, "centre_eV": -5.36, "lower_mark_eV": -6.3, "upper_mark_eV": -4.3}, "Sn 5s": {"electrons_per_atom": 1.6, "centre_eV": -7.33, "lower_mark_eV": -9.8, "upper_mark_eV": -2.1}, "Sn 5p": {"electrons_per_atom": 2.8, "centre_eV": -3.19, "lower_mark_eV": -6.9, "upper_mark_eV": -0.7}}, "states_at_the_fermi_level_per_eV_per_atom": 0.33, "mean_states_per_eV_per_atom_in_ranges_from_the_fermi_level": {"−1.5 to 0 eV": 0.35, "−0.3 to 0 eV": 0.34, "0 to 0.3 eV": 0.35, "0 to 1.5 eV": 0.48}, "shares_at_the_fermi_level_percent": {"Sn 5p": 52, "La 5d": 13, "Sn 5s": 12, "Ag 4d": 7, "La 4f": 3, "the rest": 12}, "states_at_the_fermi_level_per_eV_per_atom_of_its_element": {"La 5d": 0.56, "La 4f": 0.15, "Ag 4d": 0.053, "Sn 5s": 0.085, "Sn 5p": 0.37}}, "structure": {"cell": {"a": 6.003, "b": 9.527, "c": 10.198}, "sites": [["La", "2a", 0, 0, 0], ["Ag", "4h", 0, 0.2478, 0.5], ["Ag", "8k", 0.25, 0.25, 0.25], ["Sn", "4g", 0, 0.3473, 0], ["Sn", "4i", 0, 0, 0.3342], ["Sn", "4j", 0.5, 0, 0.1625]], "relaxed_in": "r²SCAN", "starting_structure": "a calculated one from the Alexandria database"}, "ground_state": {"method": "r²SCAN", "program": "our DFT code", "energy_above_hull_meV_per_atom": 74, "magnetic_order": "none"}, "notes_on_the_results": {"notes": ["Within 1.5 eV of the Fermi level the density of states, per eV and atom and averaged over about 0.1 eV, is highest (0.87) at the upper end of that range. Within 1.5 eV of the Fermi level it is lowest (0.31) at +0.35 eV."]}, "run_times": {"this_property": ["Our DFT code, r²SCAN single point with density of states (13 atoms, 7×7×7 k-mesh, 13×13×13 k-mesh for the density of states): 67 s on 16 vCPUs (AMD EPYC)."]}}